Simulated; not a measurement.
{"formula": "K2OsCOBr5", "space_group": "Pnma", "property": "Bader charges", "method": {"name": "r²SCAN+rVV10, with Bader's analysis of the density", "program": "our DFT code", "known_error": "In our tests on over 100 crystals, our DFT code's and VASP's mean charges of an element differed by 0.01 e in the median, and by about 0.3 e at most, in perchlorates, where our DFT code's match a calculation with all the electrons."}, "notes": ["Sites are numbered by element in the order of the structure's list, and are given only where an element's atoms differ by 0.05 e or more.", "A Bader charge is not an oxidation state: in a salt it's usually smaller, and in an alloy it also counts how the atoms share the space.", "Our own script averages the atoms' charges, and gives any maximum of the density on a bond between two like atoms of a non-metal or metalloid to those atoms.", "The values leave out spin–orbit coupling.", "The remaining notes are on the crystal's structure and ground state.", "A measured crystal that otherwise matches it is reported with a distortion to a lower symmetry, which the calculated one lacks.", "Without a U, the gap in r²SCAN+rVV10 of a compound with moments on an open d shell can be several times too narrow.", "With spin–orbit coupling a gap in r²SCAN+rVV10 is usually too narrow, so it needn't be nearer the real one than the gap without.", "The magnetic orders were compared without spin–orbit coupling, which is strong on Os, and can change which is lowest.", "r²SCAN+rVV10 can choose the wrong magnetic order, or give one to a crystal that really has none."], "caution": "The crystal's structure or ground state is in some doubt; see the notes after the results.", "structure": {"cell": {"a": 13.989, "b": 10.606, "c": 7.234}, "sites": [["K", "8d", 0.1423, 0.001, 0.1715], ["Os", "4c", 0.1135, 0.25, 0.6854], ["C", "4c", 0.0185, 0.25, 0.513], ["O", "4c", 0.4637, 0.25, 0.1063], ["Br", "4c", 0.0041, 0.25, 0.9623], ["Br", "4c", 0.2322, 0.25, 0.4251], ["Br", "4c", 0.2586, 0.25, 0.9112], ["Br", "8d", 0.1141, 0.014, 0.6941]], "relaxed_in": "r²SCAN+rVV10", "starting_structure": "a measured one from the Crystallography Open Database"}, "values": {"mean_charges_e": {"K": 0.87, "Os": 1.11, "C": 0.96, "O": -1.21, "Br": -0.52}, "charges_of_unlike_sites_e": {"Br1": -0.51, "Br2": -0.49, "Br3": -0.63, "Br4": -0.49}, "mean_basin_volumes_Å3": {"K": 22.8, "Os": 15.3, "C": 9.7, "O": 17.8, "Br": 36.0}}, "ground_state": {"method": "r²SCAN+rVV10", "program": "our DFT code", "energy_above_hull_meV_per_atom": 0, "magnetic_order": "antiferromagnetic"}, "notes_on_the_results": {"notes": ["The remaining notes are on the crystal's structure and ground state.", "The crystal's relaxation began in space group Pna2_1 with 40 atoms in the primitive cell, and ended within 0.03 Å of the higher symmetry of space group Pnma.", "The ground state's band edges weren't searched for again with spin–orbit coupling, so its gap with that may be too wide."]}, "run_times": {"this_property": ["Our DFT code, r²SCAN+rVV10 single point with Bader charges (40 atoms, 54 k-points, spin-polarised): 3.4 min on 16 vCPUs (AMD EPYC)."]}}